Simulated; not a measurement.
{"formula": "Sr7Pt3", "space_group": "Pnma", "property": "optical response and colour of a metal", "method": {"name": "r²SCAN", "program": "dft", "known_error": "In our tests on 21 metals, its reflectance near 633 nm missed the measured one by 4 percentage points in the median, but by 19 to 28 in copper, TiN and AuAl₂, and in an earlier test by 38 in VN."}, "notes": ["The spectrum is that of independent particles, without local fields or spin–orbit coupling. The free electrons' damping isn't calculated, but taken as 0.1 eV. The transitions between bands are smeared by 0.1 eV, and their lifetimes, which would smooth peaks and dips, are left out.", "A reflectance is a flat surface's at normal incidence, and the colour is that of its mirror reflection in daylight. They and ε are means over polarisations. The film is free-standing and has that mean ε, and the sunlight is AM1.5G. The sphere is far smaller than the wavelength, and a value for a range is a mean over photon energy.", "The lowest plasmon is taken as the first energy at which ε₁ rises through zero with an ε₂ under 2, or under 5 if that zero is sharp. The strongest peak of energy loss can lie far higher."], "structure": {"cell": {"a": 7.981, "b": 24.361, "c": 7.176}, "sites": [["Sr", "4c", 0.1762, 0.25, 0.1497], ["Sr", "8d", 0.0447, 0.618, 0.6572], ["Sr", "8d", 0.1665, 0.5229, 0.1776], ["Sr", "8d", 0.1809, 0.6743, 0.1876], ["Pt", "4c", 0.02, 0.25, 0.5335], ["Pt", "8d", 0.1225, 0.0947, 0.9643]], "relaxed_in": "r²SCAN", "starting_structure": "a measured one from the Crystallography Open Database"}, "values": {"unscreened_plasma_energy_of_free_electrons_eV": 1.62, "least_unscreened_plasma_energy_over_polarisations_eV": 1.5, "polarisation_of_plasmon_and_onset": "along a", "lowest_plasmon_eV": 7.25, "interband_onset_eV": null, "reflectance_percent": {"450 nm": 36, "550 nm": 56, "633 nm": 57, "650 nm": 57}, "permittivity_at_633_nm": {"ε1": -5.7, "ε2": 11}, "interband_ε2": {"0.5 eV": 48, "0.75 eV": 31, "1 eV": 27, "1.25 eV": 25, "1.5 eV": 18, "2 eV": 11, "3 eV": 4.4, "5 eV": 3.4}, "plasmonic_quality_−ε1/ε2_at_633_nm": 0.5, "colour_CIELAB": {"L*": 79, "a*": -6, "b*": 18, "C*": 19}, "sunlight_absorbed_by_an_opaque_piece_percent": 45, "daylight_through_a_10_nm_film_percent": 45, "width_of_hyperbolic_range_eV": 0.0, "absorption_of_a_small_sphere_in_water_um2_per_um3": {"400 to 700 nm": 38, "700 to 1350 nm": 7.2}, "mean_interband_ε2_from_800_to_2500_nm": 28}, "ground_state": {"method": "r²SCAN", "program": "dft", "energy_above_hull_meV_per_atom": 0, "magnetic_order": "none"}, "notes_on_the_results": {"notes": ["The free electrons' plasma energy is 1.62 eV (1.8 along a, 1.5 along b and 1.6 along c). The plasmon is given for light polarised along a, where the crystal conducts best. That polarisation's ε₁ first rises through zero at 0.24 eV, but with an ε₂ of 91 that is too damped to count as a plasmon. The lowest zero that is sharp, or has little loss, is the plasmon at 7.25 eV. By axis, the lowest plasmons are: 7.25 eV (a zero at 0.24 eV is too damped) along a, 7.03 eV (a zero at 0.50 eV is too damped) along b and 6.44 eV (a zero at 0.73 eV is too damped) along c.", "Up to 8 eV, the mean ε₂ of the transitions between bands has a local peak of 6.1 at 3.7 eV. For light polarised along a, the ε₂ of the transitions between bands is already over 1 at 0.3 eV, the lowest energy that is looked at, so no onset is given. A clear window, in which it stays under 1 just above the plasmon, is looked for only where the plasmon lies under 5 eV.", "At 633 nm, depending on the polarisation, it reflects 54% along a, 58% along b and 60% along c, a contrast of 6 points.", "Between 0.5 and 5 eV, a small sphere of it in water absorbs with its most prominent peak at 2.64 eV, where its cross-section for each volume is 67 μm² per μm³ and ε is −2.5 + 3.2i for the polarisation that absorbs most. By 5 eV that cross-section has risen further, to 100. The sphere's plasmon needs ε₁ near −3.5 and a small ε₂.", "From 6.45 eV to 7.24 eV, ε₁ is negative for one polarisation and positive for another, and that is the widest of several such stretches. But to count as hyperbolic it has to be larger in size than ε₂ in both, and no such range is 0.05 eV wide. Within that stretch it comes nearest at 6.76 eV, where ε is −0.26 + 2.1i along a, −0.11 + 1.6i along b and 0.25 + 2.0i along c."]}, "run_times": {"this_property": ["r²SCAN single point with independent-particle optics (40 atoms, 50 k-points, 817 bands, k·p interpolation between the k-points): 9.4 min on 16 vCPUs (AMD EPYC)."]}}